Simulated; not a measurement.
{"formula": "SrBPO5", "space_group": "P3_121", "property": "surface energy and band edges", "of": {"face": "(1 0 -1 0)", "termination": "O (out of SrPO), with O at 0.82 Å, SrP (out of SrPO) at 1.12 Å and O at 1.48 Å beneath it as cut"}, "method": {"name": "r²SCAN on a slab, with HSE06 for the band edges that are marked so", "program": "dft", "known_error": "In our tests on ten faces, ionisation energies were on average 0.4 eV off in HSE06 and 0.8 in r²SCAN, and up to 1.1 and 1.7 too low (MgO), and seven faces' affinities 0.3 and 0.4 eV off on average, and up to 0.9 and 1.2; the surface energy is untested."}, "notes": ["The band edges are the crystal's own, and leave out the face's states in the gap.", "The cut isn't flat, but goes round some atoms.", "The cut breaks 17.1 Sr–O (2.48 to 2.74 Å) bonds per nm², for the two new faces together.", "The slab is bare and stoichiometric. A learned potential (PET-OMat) chose its cut and starting positions, from which r²SCAN relaxed it, with its middle held. A reconstruction may have been missed.", "The remaining notes are on the crystal's structure and ground state.", "The gap in r²SCAN is typically 20 to 30% too narrow, by our tests."], "caution": "Some of these results are doubtful; see the notes after them.", "structure": {"cell": {"a": 6.864, "c": 6.823}, "sites": [["Sr", "3a", 0.3936, 0, "1/3"], ["B", "3a", 0.9013, 0, "1/3"], ["P", "3b", 0.4047, 0, "5/6"], ["O", "3b", 0.9557, 0, "5/6"], ["O", "6c", 0.1381, 0.5869, 0.3119], ["O", "6c", 0.1498, 0.3373, 0.0387]], "relaxed_in": "r²SCAN", "starting_structure": "a measured one from the Crystallography Open Database", "slab": {"atoms": 72, "thickness_A": 17.8, "surface_cell": {"a": 6.82, "b": 6.86, "gamma": 90.0}}}, "values": {"surface_energy_J_per_m2": 0.69, "ionisation_energy_eV": 7.38, "electron_affinity_eV": 1.1, "ionisation_energy_hse06_eV": 8.25, "electron_affinity_hse06_eV": 0.82, "gap_at_face_eV": 5.62, "filled_surface_states_above_valence_top_eV": 0.28, "empty_surface_states_below_conduction_bottom_eV": 0.38, "tensile_surface_stress_averaged_over_directions_N_per_m": 1.1, "outer_atoms_move_out_from_slab_middle_A": {"O": -0.18}}, "ground_state": {"method": "r²SCAN", "program": "dft", "energy_above_hull_meV_per_atom": 0, "magnetic_order": "none"}, "notes_on_the_results": {"notes": ["The lowest of the face's empty states lies only 1.48 eV under the vacuum level, and so may reach well outside the face.", "The gap is wider than any in our tests, so the band edges may be off by more than in those."]}, "run_times": {"this_property": ["The learned potential PET-OMat, first guess at the structure, which DFT may not use (24 atoms): 10 s on 4 vCPUs (AMD EPYC).", "The learned potential PET-OMat, screening and relaxations of candidate slabs, 4 runs (at most 128 atoms): from 2.1 min (1 face) to 8.9 min (12 faces) on 16 vCPUs, summing to 18 min.", "r²SCAN relaxation in a fixed cell, 4 runs (cell with vacuum): from 35 s (48 atoms, 9 k-points, 8 steps) to 3.4 min (192 atoms, 3 k-points, 9 steps) on 16 vCPUs (AMD EPYC), summing to 5.9 min.", "r²SCAN single point, 15 runs: from 15 s (48 atoms, 9 k-points, cell with vacuum) to 10 min (192 atoms, 24 k-points, cell with vacuum) on 16 vCPUs (AMD EPYC), summing to 41 min.", "r²SCAN single point, 5 runs: from 21 s (24 atoms, 42 k-points) to 35 s (48 atoms, 4 k-points, cell with vacuum) on 4 vCPUs (AMD EPYC), summing to 2.4 min.", "r²SCAN single point with band energies, 2 runs (cell with vacuum): 69 s (72 atoms, 9 k-points, bands at 16 k-points) and 7.1 min (192 atoms, 6 k-points, bands at 11 k-points) on 16 vCPUs (AMD EPYC).", "r²SCAN single point with band energies, 2 runs (24 atoms, bands at 1 k-point): 10 s (18 k-points) and 11 s (3×3×3 k-mesh) on 4 vCPUs (AMD EPYC).", "HSE06 single point with band energies (24 atoms, 18 k-points, bands at 1 k-point): 22 s on 16 vCPUs (AMD EPYC).", "HSE06 single point, 2 runs (cell with vacuum): 8.3 min (48 atoms, 4 k-points) and 53 min (120 atoms, 2 k-points) on 16 vCPUs (AMD EPYC).", "Together these used 36 vCPU-hours.", "These runs were for 5 cuts of its faces together."]}}